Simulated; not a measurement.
{"formula": "HgFePuO6", "space_group": "P-31c", "property": "Bader charges", "method": {"name": "r²SCAN+U (U = 2.5 eV on Fe and 1 eV on Pu), with Bader's analysis of the density", "program": "our DFT code", "known_error": "In our tests on over 100 crystals, our DFT code's and VASP's mean charges of an element differed by 0.01 e in the median, and by about 0.3 e at most, in perchlorates, where our DFT code's match a calculation with all the electrons."}, "notes": ["A Bader charge is not an oxidation state: in a salt it's usually smaller, and in an alloy it also counts how the atoms share the space.", "Our own script averages the atoms' charges, and gives any maximum of the density on a bond between two like atoms of a non-metal or metalloid to those atoms.", "The values leave out spin–orbit coupling.", "The remaining notes are on the crystal's structure and ground state.", "In our tests on oxides, the gap in r²SCAN with a U missed measured ones by 0.5 eV on average, and was about as often too wide as too narrow.", "r²SCAN+U can choose the wrong magnetic order, or give one to a crystal that really has none."], "caution": "The crystal's structure or ground state is in some doubt; see the notes after the results.", "values": {"mean_charges_e": {"Hg": 1.26, "Fe": 1.92, "Pu": 2.74, "O": -0.99}, "mean_basin_volumes_Å3": {"Hg": 17.9, "Fe": 7.7, "Pu": 13.1, "O": 13.4}}, "structure": {"cell": {"a": 5.331, "c": 9.709}, "sites": [["Hg", "2b", 0, 0, 0], ["Fe", "2c", "1/3", "2/3", 0.25], ["Pu", "2d", "2/3", "1/3", 0.25], ["O", "12i", 0.0025, 0.3629, 0.6399]], "relaxed_in": "r²SCAN+U (U = 2.5 eV on Fe and 1 eV on Pu)", "starting_structure": "a calculated one from the Alexandria database"}, "ground_state": {"method": "r²SCAN+U", "program": "our DFT code", "energy_above_hull_meV_per_atom": 191, "magnetic_order": "ferromagnetic"}, "notes_on_the_results": {"notes": ["The remaining notes are on the crystal's structure and ground state.", "The ground state's moments on plutonium are the spins alone, without the orbital moments that spin–orbit coupling brings. The real moments on plutonium, and their order, may be quite different, or they may vanish."]}, "run_times": {"this_property": ["Our DFT code, r²SCAN+U single point with Bader charges (18 atoms, 196 k-points, spin-polarised): 37 s on 16 vCPUs (Intel Xeon)."]}}